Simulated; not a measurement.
{"formula": "C9H16N3O5P", "space_group": "P-1", "property": "relaxed structure and formation energy", "method": {"name": "r²SCAN+rVV10", "program": "dft", "known_error": "On molecular and organic crystals with hydrogen in our tests, none with a Hubbard U, it put 14 formation energies 0.1 eV per atom below their measured enthalpies, and made volumes 5% too small, on average. Its competing phases and elements may have used any of our builds. Put on one zero, their energies agreed within 0.13 meV per atom in nine of ten, but about one magnetic run in fifty ended in another state."}, "notes": ["The hull is built from a list of measured and predicted phases of these elements, in the same method. Most of those were relaxed by a learned potential and then loosely by DFT, which in a few left the potential's cell as it was.", "The formation energy leaves out zero-point energy, which matters with so much hydrogen, and in our tests those of compounds rich in N–H bonds lay 0.06 to 0.19 eV per atom below their measured enthalpies.", "The cohesive energy is relative to free atoms, and not to free molecules.", "An organic compound can lie far above the hull and still keep, since its bonds change only over high barriers.", "The groups are judged by their atoms' distances, and leave out bonds to metals.", "A label such as C1 counts that element's sites, in the structure's order.", "The formation energy is relative to graphite, H₂ molecules, black P (measured enthalpies usually start from red P or else from white P, which lies higher), O₂ molecules and N₂ molecules.", "Our list of phases has no other structure of this formula, so none was compared.", "In a crystal of molecules, the gap in r²SCAN+rVV10 was typically 35 to 45% narrower than by G₀W₀ in our tests."], "structure": {"cell": {"a": 7.678, "b": 8.773, "c": 9.832, "alpha": 115.37, "beta": 94.52, "gamma": 97.64}, "sites": [["C", "2i", 0.0637, 0.295, 0.4903], ["C", "2i", 0.1887, 0.9997, 0.0496], ["C", "2i", 0.2064, 0.242, 0.5671], ["C", "2i", 0.2147, 0.8416, 0.9435], ["C", "2i", 0.2664, 0.0805, 0.4607], ["C", "2i", 0.3133, 0.8362, 0.829], ["C", "2i", 0.3424, 0.141, 0.9334], ["C", "2i", 0.357, 0.6745, 0.7125], ["C", "2i", 0.3766, 0.9891, 0.8232], ["H", "2i", 0.0411, 0.3753, 0.8807], ["H", "2i", 0.0509, 0.8099, 0.5601], ["H", "2i", 0.0172, 0.4066, 0.5711], ["H", "2i", 0.1145, 0.0077, 0.1412], ["H", "2i", 0.1119, 0.3228, 0.3999], ["H", "2i", 0.1609, 0.2269, 0.664], ["H", "2i", 0.1546, 0.9732, 0.4115], ["H", "2i", 0.1579, 0.727, 0.9517], ["H", "2i", 0.2134, 0.335, 0.1521], ["H", "2i", 0.2984, 0.536, 0.8431], ["H", "2i", 0.3188, 0.0975, 0.3671], ["H", "2i", 0.3695, 0.0464, 0.5194], ["H", "2i", 0.391, 0.2622, 0.9324], ["H", "2i", 0.4239, 0.4054, 0.5517], ["H", "2i", 0.4538, 0.9917, 0.7367], ["H", "2i", 0.4727, 0.34, 0.6909], ["P", "2i", 0.2308, 0.588, 0.1496], ["O", "2i", 0.0761, 0.6947, 0.1846], ["O", "2i", 0.191, 0.4558, 0.2179], ["O", "2i", 0.2224, 0.4883, 0.9777], ["O", "2i", 0.4017, 0.7129, 0.2313], ["O", "2i", 0.4121, 0.6672, 0.596], ["N", "2i", 0.2509, 0.1469, 0.0453], ["N", "2i", 0.335, 0.5386, 0.7441], ["N", "2i", 0.3695, 0.3819, 0.6353]], "relaxed_in": "r²SCAN+rVV10", "before_relaxation": {"source": "a measured one from the Crystallography Open Database", "space_group": "P-1", "cell": {"a": 7.887, "b": 9.036, "c": 10.094, "alpha": 116.56, "beta": 94.11, "gamma": 98.84}, "sites": [["C", "2i", 0.0846, 0.2931, 0.4833], ["C", "2i", 0.1965, 0.9966, 0.0413], ["C", "2i", 0.216, 0.247, 0.5672], ["C", "2i", 0.2276, 0.842, 0.9429], ["C", "2i", 0.2737, 0.0861, 0.4702], ["C", "2i", 0.3184, 0.8317, 0.8277], ["C", "2i", 0.3316, 0.1264, 0.9175], ["C", "2i", 0.3639, 0.6718, 0.7158], ["C", "2i", 0.3699, 0.9778, 0.8147], ["H", "2i", 0.001, 0.37, 0.87], ["H", "2i", 0.019, 0.794, 0.563], ["H", "2i", 0.055, 0.398, 0.546], ["H", "2i", 0.136, 0.007, 0.122], ["H", "2i", 0.142, 0.313, 0.417], ["H", "2i", 0.17, 0.238, 0.651], ["H", "2i", 0.177, 0.991, 0.436], ["H", "2i", 0.186, 0.746, 0.956], ["H", "2i", 0.219, 0.349, 0.146], ["H", "2i", 0.308, 0.538, 0.821], ["H", "2i", 0.316, 0.092, 0.394], ["H", "2i", 0.364, 0.056, 0.523], ["H", "2i", 0.367, 0.231, 0.9111], ["H", "2i", 0.427, 0.407, 0.573], ["H", "2i", 0.434, 0.98, 0.732], ["H", "2i", 0.492, 0.35, 0.704], ["P", "2i", 0.231, 0.5766, 0.141], ["O", "2i", 0.0893, 0.6863, 0.1872], ["O", "2i", 0.1905, 0.4464, 0.2019], ["O", "2i", 0.2156, 0.4847, 0.9725], ["O", "2i", 0.4028, 0.6952, 0.2206], ["O", "2i", 0.4213, 0.6627, 0.6033], ["N", "2i", 0.2467, 0.1383, 0.0302], ["N", "2i", 0.3395, 0.5403, 0.7456], ["N", "2i", 0.3764, 0.3852, 0.641]]}}, "values": {"formation_energy_eV_per_atom": -0.502, "energy_above_hull_meV_per_atom": 174, "cohesive_energy_eV_per_atom": 4.59, "band_gap_eV": 3.41, "gap_is_direct": true, "least_direct_gap_eV": 3.41, "density_g_per_cm3": 1.57, "volume_Å3_per_atom": 8.62, "magnetic_order": "none", "covalent_groups_of_non_metals_per_formula_unit": {"C9H14N3O": 1, "H2PO4": 1}, "dimensions_of_bonding": 0, "is_polar": false, "nearest_neighbours_Å": {"H–O": 1.01, "H–N": 1.03, "C–H": 1.08, "C–O": 1.23, "C–N": 1.34, "C–C": 1.39, "P–O": 1.5}, "neighbours": {"C1 and C5": "3 H at 1.09 Å and 1 C at 1.51 Å", "C2 and C7": "1 H at 1.08 Å, 1 N at 1.34 Å and 1 C at 1.39 Å (N–C–C 123°)", "C3": "1 H at 1.09 Å, 1 N at 1.51 Å and 2 C at 1.51 Å", "C4 and C9": "1 H at 1.08 Å and 2 C at 1.39 Å (C–C–C 119°)", "C6": "3 C (2 at 1.39 and 1 at 1.49 Å)", "C8": "1 O at 1.23 Å, 1 N at 1.35 Å and 1 C at 1.49 Å", "H1": "1 O at 1.01 Å, facing 1 O at 1.56 Å (O–H···O 178°)", "H2, H3, H4, H5, H6, H7, H8, H11, H12, H13 and H15": "1 C at 1.08 to 1.09 Å", "H9": "1 O at 1.02 Å, facing 1 N at 1.61 Å (O–H···N 178°)", "H10": "1 N at 1.04 Å, facing 1 O at 1.67 Å (N–H···O 168°)", "H14": "1 N at 1.03 Å, facing 1 O at 1.95 Å (N–H···O 144°)", "H16": "1 N at 1.12 Å, facing 1 O at 1.43 Å (N–H···O 177°)", "P": "4 O (1 at 1.50, 1 at 1.53 and 2 at 1.58 Å)", "O1 and O2": "1 H at 1.01 to 1.02 Å and 1 P at 1.58 Å", "O3": "1 P at 1.53 Å", "O4": "1 H at 1.43 Å (bonded to another atom) and 1 P at 1.50 Å", "O5": "1 C at 1.23 Å", "N1": "2 C at 1.34 Å (118° apart)", "N2": "1 H at 1.04 Å, 1 C at 1.35 Å and 1 N at 1.41 Å (C–N–N 118°)", "N3": "2 H at 1.03 and 1.12 Å (107° apart), 1 N at 1.41 Å and 1 C at 1.51 Å (N–N–C 113°)"}, "lowest_mixture_of_other_formulas": [{"formula": "(NH4)7(HPO4)2(PO4)", "space_group": "P2_1", "share_of_atoms": 0.51, "formation_energy_eV_per_atom": -1.047, "structure_is_from": "the Materials Project"}, {"formula": "C", "share_of_atoms": 0.25}, {"formula": "NH3·H2O", "space_group": "Pbca", "share_of_atoms": 0.137, "formation_energy_eV_per_atom": -0.675}, {"formula": "CH4", "space_group": "I-43m", "share_of_atoms": 0.073, "formation_energy_eV_per_atom": -0.258, "structure_is_from": "the Materials Project"}, {"formula": "H2O", "space_group": "R-3", "share_of_atoms": 0.029, "formation_energy_eV_per_atom": -1.067, "structure_is_from": "the Materials Project"}], "energy_above_that_mixture_meV_per_atom": 174}, "measured": ["Measured at 296 K: a = 7.887 Å, b = 9.036 Å, c = 10.094 Å, α = 116.56°, β = 94.11° and γ = 98.84° (Okabe et al., Acta Crystallographica C, 1993; COD 2001407). The relaxed volume is 6.6% smaller. In the measured cell, the relaxed fractional coordinates put every atom but H within 0.19 Å of its measured place, and every H within 0.40 Å. A measured place of H is often rough, above all where it was found with X-rays, which hardly see H and put it too near the atom that it is bonded to."], "notes_on_the_results": {"notes": ["DFT reaches this structure both by itself and after a learned potential has taken the relaxation's first steps. No distortion of lower symmetry was looked for, except any that an order of spins or orbitals brings, so the crystal may be unstable against one.", "Its volume ends 7% smaller than in the measured structure from which it began. The calculation leaves out thermal and zero-point expansion.", "The strongest bonds, judged by their lengths, form separate C₉H₁₄ON₃ and H₂PO₄ groups, and the shortest contact between those is H–O at 1.43 Å. Between atoms other than H it is O–N at 2.54 Å.", "No moments survive from a start with parallel spins.", "The band gap is direct, at the zone-boundary point k = (0.5, 0, −0.5). The valence bands are as high at a point near k = (0.28, 0.16, −0.5), to within 0.01 eV. Here k is in the reciprocal axes of the conventional cell."]}, "run_times": {"relaxation_and_ground_state": ["The learned potential PET-MAD, first guess at the structure, which DFT may not use (68 atoms): 20 s on 4 vCPUs (Intel Xeon).", "r²SCAN+rVV10 single point, 2 runs (68 atoms, 18 k-points, spin-polarised): 13 to 30 s each on 16 vCPUs (Intel Xeon).", "r²SCAN+rVV10 relaxation, 4 runs (68 atoms): from 25 s (12 k-points, 7 steps) to 56 s (18 k-points, 15 steps) on 16 vCPUs (Intel Xeon), summing to 2.4 min.", "r²SCAN+rVV10 single point with band energies, 3 runs (68 atoms, 18 k-points): from 13 s (bands at 38 k-points) to 24 s (bands at 77 k-points) on 16 vCPUs (Intel Xeon), summing to 50 s.", "Together these used 64 vCPU-minutes."]}}